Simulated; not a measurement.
{"formula": "RbInPaCl6", "space_group": "P-31c", "property": "band gap", "method": {"name": "HSE06, without phonons or spin–orbit coupling", "program": "dft", "known_error": "We have no test on such magnets, and in our tests on four magnetic dioxides of actinides HSE06 missed the measured gap by 0.3 eV on average."}, "notes": ["Spin–orbit coupling, which is left out, splits a partly filled f shell, and may change this gap markedly.", "The remaining notes are on the crystal's structure and ground state.", "Few compounds of Pa have been made, so a missing competing phase is likelier than usual.", "A partly filled 5f shell has several states in r²SCAN, and a calculation can end in one that is up to 0.1 eV per atom above the lowest, with another gap and another ranking of the magnetic orders.", "r²SCAN puts the filled 5f levels of protactinium too high and the empty ones too low, so the real gap may be much wider than r²SCAN's, as it was by 1.5 to 2 eV in our tests of three dioxides.", "r²SCAN+rVV10 can choose the wrong magnetic order, or give one to a crystal that really has none."], "caution": "The crystal's structure or ground state is in some doubt; see the notes after the results.", "structure": {"cell": {"a": 7.936, "c": 11.269}, "sites": [["Rb", "2c", "1/3", "2/3", 0.25], ["In", "2b", 0, 0, 0], ["Pa", "2d", "2/3", "1/3", 0.25], ["Cl", "12i", 0.0595, 0.3865, 0.6184]], "relaxed_in": "r²SCAN+rVV10", "starting_structure": "a calculated one from the Alexandria database"}, "values": {"band_gap_eV": 3.27, "gap_type": "direct", "valence_top_at": "Γ", "conduction_bottom_at": "Γ", "least_direct_gap_eV": 3.27, "band_gap_with_spin_orbit_eV": null}, "ground_state": {"method": "r²SCAN+rVV10", "program": "dft", "energy_above_hull_meV_per_atom": 41, "band_gap_eV": 1.27, "band_gap_with_spin_orbit_eV": 1.01, "magnetic_order": "ferromagnetic", "kind_of_order_is_decided_in_this_method": false}, "notes_on_the_results": {"notes": ["Both edges belong to the majority spin.", "HSE06 with spin–orbit coupling isn't set up here for magnets. The change that the coupling makes in r²SCAN+rVV10 would leave a gap of 3.00 eV, but what it does to this partly filled shell there needn't hold in HSE06.", "The remaining notes are on the crystal's structure and ground state.", "The ground state's moments on protactinium are the spins alone, without the orbital moments that spin–orbit coupling brings. The real moments on protactinium, and their order, may be quite different, or they may vanish.", "The magnetic order is undecided, since the lowest states are too close to rank with confidence. The spins lie 7.3 Å or more apart and hardly couple, so they would be paramagnetic at all but the lowest temperatures."]}, "run_times": {"this_property": ["HSE06 single point with band energies (18 atoms, 18 k-points, bands at 3 k-points, spin-polarised): 7.4 min on 16 vCPUs (Intel Xeon).", "HSE06 single point with band energies (18 atoms, 18 k-points, bands at 3 k-points, spin-polarised): 4.3 min on 32 vCPUs (Intel Xeon).", "PBEsol+U single point, 2 runs (18 atoms, 2×2×2 k-mesh, spin-polarised): 26 to 30 s each on 4 vCPUs (Intel Xeon).", "PBEsol+U search for the lowest filling of the orbitals (18 atoms, 2×2×2 k-mesh, spin-polarised, light settings): 17 s on 4 vCPUs (Intel Xeon).", "Together these used 4.3 vCPU-hours."]}}